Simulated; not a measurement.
{"formula": "Ca2B6O11", "space_group": "P2_1/c", "property": "point defect", "of": {"defect": "N on O's site", "site": ["O", "4e", 0.1142, 0.6351, 0.0287]}, "method": {"name": "r²SCAN supercell at one k-point, searched from several starting structures in PBEsol, relaxed in VASP, given its energies by single points in our DFT code, corrected for its size, and set against HSE06's band edges", "program": "VASP 6.6.1 for the supercells' structures, with our DFT code for their energies, our DFT code for the band edges and the permittivity, and pydefect 0.10.1 for the correction", "known_error": "Twenty-four acceptors' levels were 0.26 eV from measured ones on average, and mostly too deep; formation energies were 0.5 eV off for Schottky and Frenkel pairs, nearly all in halides, and a like calculation of neutral oxygen vacancies was 0.8 eV off. All those tests but the oxygen vacancies' had VASP's energies for the supercells, and not our DFT code's. The cells weren't relaxed again in our DFT code, which would usually change the energies only slightly. A capture's relaxation and emission peak are more sensitive to that."}, "notes": ["The remaining notes are on the crystal's structure and ground state.", "The gap in r²SCAN is typically 20 to 30% too narrow, by our tests."], "caution": "Some of these results are doubtful; see the notes after them.", "structure": {"cell": {"a": 8.568, "b": 10.724, "c": 8.631, "beta": 111.31}, "sites": [["Ca", "4e", 0.0251, 0.0085, 0.2814], ["Ca", "4e", 0.4157, 0.1615, 0.6406], ["B", "4e", 0.0092, 0.2495, 0.9881], ["B", "4e", 0.196, 0.237, 0.3073], ["B", "4e", 0.24, 0.6157, 0.6212], ["B", "4e", 0.2852, 0.6554, 0.1006], ["B", "4e", 0.287, 0.0635, 0.9599], ["B", "4e", 0.4163, 0.08, 0.267], ["O", "4e", 0.0709, 0.1988, 0.1543], ["O", "4e", 0.0803, 0.6527, 0.6261], ["O", "4e", 0.1142, 0.6351, 0.0287], ["O", "4e", 0.1437, 0.195, 0.4448], ["O", "4e", 0.2199, 0.5506, 0.463], ["O", "4e", 0.2239, 0.1241, 0.8075], ["O", "4e", 0.326, 0.5352, 0.7647], ["O", "4e", 0.3458, 0.7264, 0.6376], ["O", "4e", 0.362, 0.1803, 0.3462], ["O", "4e", 0.3983, 0.5582, 0.1378], ["O", "4e", 0.3997, 0.1189, 0.0959]], "relaxed_in": "r²SCAN", "starting_structure": "a calculated one from the Materials Project"}, "values": {"host_band_gap_eV": 7.52, "stable_charges": null, "transition_levels": [{"charges": "+2/+1", "above_valence_band_eV": null, "below_conduction_band_eV": null}, {"charges": "+1/0", "above_valence_band_eV": null, "below_conduction_band_eV": null}, {"charges": "0/-1", "above_valence_band_eV": 2.4, "below_conduction_band_eV": 5.12}], "formation_energy_with_fermi_level_at_valence_band_top_eV": {"+3": null, "+2": null, "+1": null, "0": 2.81, "-1": 5.21}, "formation_energy_with_fermi_level_in_mid_gap_eV": 1.45, "growth_for_these_energies": {"favours_the_defect": "most", "chemical_potentials_from_elements_at_0_K_eV": {"N": -1.03, "O": -3.25}, "in_equilibrium_with": ["N₂ gas at 1000 K and 1 bar", "solid CaB₂O₄ from the Materials Project", "solid BN from the Materials Project"]}, "unpaired_electrons": {"+2": null, "+1": 0, "0": 1, "-1": 0}, "capture_of_a_carrier": {"charge_before": 0, "captures": "electron", "zero_phonon_line_eV": 5.12, "relaxation_energy_eV": 1.34, "mean_phonon_energy_meV": 111, "huang_rhys_factor": 12.0, "classical_barrier_to_nonradiative_capture_eV": 2.68, "emission_peak_if_radiative_eV": 3.78, "emission_width_at_300_K_eV": 0.92}}, "ground_state": {"method": "r²SCAN", "program": "our DFT code", "energy_above_hull_meV_per_atom": 0, "magnetic_order": "none"}, "notes_on_the_results": {"notes": ["Charges from +3 to −1 were calculated, in a supercell of 76 atoms whose images lie 8.6 Å apart. There, at one mean-value k-point, away from Γ, VASP relaxed 20 defect structures with PBEsol, and then, with r²SCAN, the best at each charge that the defect held. A relaxation stops, often at its first step in the second functional, once it is predicted to gain under 4 meV more in the first or 8 meV in the second, and that gain is counted. One that runs out of steps may have up to 50 meV left. The size correction (after Kumagai and Oba) uses a static permittivity of 6.6 to 7.3 by axis. Of three sites it is on the one that is lowest at a charge of −1, by 0.56 and 0.96 eV in PBEsol. Its other charges were started only there, and on another site its levels may differ. Of the eleven sites that O has, only three were calculated.", "Aligned by the mean electrostatic potential, HSE06's valence-band top lies 0.86 eV below r²SCAN's, and its conduction-band bottom 0.35 eV above r²SCAN's, whose gap is 6.31 eV with the supercell's settings. Unless it is said below, a deep level stays put while those edges move, so its depth changes by that edge's shift.", "The formation energies and levels are from single points in our DFT code with r²SCAN, at the same k-point, on the structures that VASP relaxed: the perfect cell's and the defect's at charges of +3, +2, +1, 0 and −1. The elements' energies are our DFT code's too, as the chemical potentials are. The structures, the spins, the orbitals that decide which states count and the relaxation that follows a capture are VASP's. So are r²SCAN's own gap and band edges above, and the energy by which the perfect crystal traps a carrier, which therefore compares only roughly with the energies here.", "At a charge of −1, it has 2 B at 1.39 to 1.52 Å, where O had 2 B at 1.38 to 1.60 Å. At a charge of 0, with one unpaired electron and 69% of the atoms' spin on one N, it has 2 B at 1.46 to 1.57 Å, where O had 2 B at 1.38 to 1.60 Å. At a charge of +2, with one unpaired electron and 84% of the atoms' spin on one N and one O, it has 1 O at 1.31 Å and 2 B at 1.49 Å, where O had 2 B at 1.38 to 1.60 Å, and lies 0.4 Å off the site, and one O atom has moved 2.4 Å towards the defect's site.", "At a charge of +1 it or the atoms near it can rearrange, but the best such structure that was found misses being stable by 0.33 eV where it comes nearest: it has 2 B at 1.48 to 1.52 Å and 1 O at 1.55 Å, where O had 2 B at 1.38 to 1.60 Å, and lies 0.5 Å off the site, and one O atom has moved 1.3 Å towards the defect's site.", "At a charge of 0 the defect can capture an electron from the conduction-band bottom, which frees 5.12 eV. The atoms then move, by 2.1 amu^½ Å in mass-weighted distance, and give 1.34 eV to phonons, so the emission peaks at 3.78 eV. Of that relaxation, 0.48 eV is the correction for the cell's size, mostly for the ions' polarisation beyond it. The motion and its forces are only those within the cell. By the forces that set off that motion, the phonons' mean energy is 111 meV, and so the Huang–Rhys factor is 12. That makes the band 0.91 eV wide at half its height in the cold, and 0.92 eV at 300 K. The two states' parabolas cross 2.7 eV up, which is the classical barrier to capture without light. Any error in HSE06's gap passes into these energies. Stiff modes rule the phonons' mean energy, so the Huang–Rhys factor is a lower bound. The electron is taken from its band's edge, though by this method it first traps itself in this crystal, by 1.54 eV, which would lower the zero-phonon line by as much. In our tests in GaN, this method's emission peaks were 0.15 to 0.9 eV too low.", "The closed shell at a charge of +1 came out unstable beside a stable open one, from whose structure it wasn't started. So a lower form or spin of it may have been missed, and its energy and levels aren't settled.", "These numbers aren't settled, and are only for information. With the Fermi level at the valence-band top, the formation energy came out at 2.04 eV at a charge of +1.", "N₂ and O₂ are taken as no richer than at 1000 K and 1 bar, and all else is at 0 K. With the Fermi level less than 2.31 eV below the conduction-band bottom its energy is below zero, so it would form until it had pushed the Fermi level back.", "The size correction reaches 2.3 eV, so the energy at a charge of +3 is less sure. Only the nearest neighbours are listed, so longer bonds may be left out. HSE06 often makes so wide a gap too narrow, by a few tenths of an eV or, in the widest, by over 2 eV, so levels may lie further from one edge or both than is given, and one just inside the true gap may be missed. The edges' error also passes into the formation energies of charged states, and of those with a shallow or localised carrier.", "With two or more holes, this defect may have a lower structure than the search found, since the atoms around it can then bond or move in more ways than were tried. So the values that this is likeliest to change aren't given, and the others are for the structures that were found."]}, "run_times": {"this_property": ["Our DFT code, r²SCAN single point (76 atoms, 16 k-points): 23 s on 16 vCPUs (Intel Xeon).", "Our DFT code, HSE06 single point (76 atoms, 8 k-points): 2.4 min on 32 vCPUs (Intel Xeon).", "Our DFT code, r²SCAN single point with band energies (76 atoms, 36 k-points, bands at 4 k-points): 23 s on 16 vCPUs (Intel Xeon).", "Our DFT code, r²SCAN DFPT Γ-point phonons, permittivity and Born charges with their ground state (76 atoms, 16 k-points, further k-points of its own for the field's response): 12 min on 16 vCPUs (Intel Xeon).", "pydefect, finite-size charge corrections, 23 runs: 2 to 4 s each on 4 vCPUs, summing to 51 s.", "Our DFT code, r²SCAN single point, 6 runs (76 atoms, 1 k-point): from 11 s (charged cell) to 34 s (spin-polarised) on 4 vCPUs (Intel Xeon), summing to 2.3 min.", "Its runs, timed or not, include those on the perfect crystal, and any on an element, but not those behind its hull of competing phases."]}}